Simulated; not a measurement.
{"formula": "Li2Pb3PuS6", "space_group": "C2/m", "property": "electric field gradients and quadrupole couplings", "method": {"name": "r²SCAN", "program": "dft", "known_error": "In our tests on 74 crystals, none a known magnet or with a U, 83 quadrupole couplings lay typically 10% from the measured ones, but small ones can be far off, and in four salts with nearly degenerate d orbitals Fe's Mössbauer splittings were mostly 1.6 to 3 times too large."}, "notes": ["The gradients are for atoms at rest. Vzz is the tensor's principal value of largest size. A coupling is the size of eQVzz/h, for the isotope's tabulated quadrupole moment Q (Stone, IAEA, INDC(NDS)-0833, 2021). A site's number counts its element's sites in the structure's order.", "Spin–orbit coupling is left out, which can move the gradients at and beside Pb and Pu. In our tests it moved some heavy elements' by next to nothing, and Bi's in Bi₂Se₃ by over half.", "We haven't compared a gradient at Pb1 and Pb2 with measurement, so the known error doesn't cover it.", "The gradients are those of the magnetic state, whose order, uneven filling of the orbitals or slight distortion can give a site a gradient or an asymmetry that the structure's symmetry forbids. Where it makes a site's atoms differ, the largest is given. An NQR line leaves out the hyperfine field of that order, which would split it.", "The remaining notes are on the crystal's structure and ground state.", "A partly filled 5f shell has several states in r²SCAN, and a calculation can end in one that is up to 0.1 eV per atom above the lowest, with another gap and another ranking of the magnetic orders.", "r²SCAN puts the filled 5f levels of plutonium too high and the empty ones too low, so the real gap may be much wider than r²SCAN's.", "With spin–orbit coupling a gap in r²SCAN is usually too narrow, so it needn't be nearer the real one than the gap without.", "r²SCAN can choose the wrong magnetic order, or give one to a crystal that really has none."], "caution": "Some of these results are doubtful; see the notes after them.", "structure": {"cell": {"a": 6.966, "b": 12.066, "c": 7.073, "beta": 107.81}, "sites": [["Li", "4g", 0, 0.1825, 0], ["Pb", "2c", 0, 0, 0.5], ["Pb", "4h", 0, 0.333, 0.5], ["Pu", "2b", 0, 0.5, 0], ["S", "4i", 0.2627, 0, 0.2426], ["S", "8j", 0.239, 0.3407, 0.2176]], "relaxed_in": "r²SCAN", "starting_structure": "a calculated one from the Alexandria database"}, "values": {"sites": {"Li": {"Vzz_1e21_V_per_m2": -0.037, "asymmetry": 0.26, "Vzz_axis": "at 74° to its shortest bond (to S)", "isotope": "7Li", "quadrupole_coupling_size_MHz": 0.036, "highest_NQR_line_MHz": 0.018}, "Pb1": {"Vzz_1e21_V_per_m2": 7.32, "asymmetry": 0.28}, "Pb2": {"Vzz_1e21_V_per_m2": 2.25, "asymmetry": 0.21}, "Pu": {"Vzz_1e21_V_per_m2": null}, "S1": {"Vzz_1e21_V_per_m2": 2.17, "asymmetry": 0.87, "isotope": "33S", "quadrupole_coupling_size_MHz": 3.64, "highest_NQR_line_MHz": 2.03}, "S2": {"Vzz_1e21_V_per_m2": 2.03, "asymmetry": 0.93, "isotope": "33S", "quadrupole_coupling_size_MHz": 3.41, "highest_NQR_line_MHz": 1.94}}}, "ground_state": {"method": "r²SCAN", "program": "dft", "energy_above_hull_meV_per_atom": 22, "magnetic_order": "antiferromagnetic", "kind_of_order_is_decided_in_this_method": false}, "notes_on_the_results": {"notes": ["In 10²¹ V/m², Vzz comes out as −13.4 (asymmetry 0.40) at Pu. That isn't given as a value, since the f shell may be partly filled, and this calculation can't be relied on for which of its orbitals are filled.", "Where the asymmetry is near 1, Vzz's sign and axis say little.", "The remaining notes are on the crystal's structure and ground state.", "The ground state's moments on plutonium are the spins alone, without the orbital moments that spin–orbit coupling brings. The real moments on plutonium, and their order, may be quite different, or they may vanish.", "The magnetic order is undecided, since the states that were compared may fill their orbitals differently."]}, "run_times": {"this_property": ["r²SCAN single point with electric field gradients (24 atoms, 75 k-points, spin-polarised): 5.6 min on 16 vCPUs (Intel Xeon)."]}}